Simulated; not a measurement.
{"formula": "Sc5Sb4S", "space_group": "I4/mmm", "property": "orbital make-up of the electronic states", "method": {"name": "r²SCAN, with Löwdin's projections of the states", "program": "our DFT code", "known_error": "In our tests on 61 crystals, our DFT code and VASP agreed within 0.05 eV on a centre and 1 point on a share nine times in ten, but another choice of orbitals often changes a share by 10 to 60% of itself, and typically moves a centre by 0.1 eV, or by 0.3 for an early metal's d and 0.7 for a metal's p."}, "notes": ["Our DFT code projects the states on free atoms' orbitals, made orthogonal by Löwdin's method, and our own script averages over energy, so counts and shares are approximate.", "A shell's centre is the mean energy of the middle 80% of its filled states, over all its element's atoms, and its marks are the means around their 10% and 90% points. Its count includes its share of the bonds, so a formally empty shell has one too.", "Energies are from the Fermi level, and states are counted down to −17 eV. A shell may have gaps between its marks, so its centre is a mean and needn't be a level. Weight in a distant band can pull a mark far out, and the centre too.", "Densities of states are of both spins, and are converged to about 5%, except beside narrow peaks and in dips. Those at the Fermi level are averaged over about 0.1 eV, so beside a steep edge they take in its tail.", "The rest of the states lies in shells that aren't named, such as most elements' outer s, or in no orbital, as between the atoms. Most metals' empty p shells aren't projected on, so their neighbours' counts and shares take in part of that weight.", "The d shell of Sc is wide enough to take in part of the neighbours' states, so its weight in the filled states and at the Fermi level can be too high.", "These states are calculated without spin–orbit coupling, which would split Sb 5p."], "structure": {"cell": {"a": 4.088, "c": 28.708}, "sites": [["Sc", "2a", 0, 0, 0], ["Sc", "4e", 0, 0, 0.2011], ["Sc", "4e", 0, 0, 0.4087], ["Sb", "4e", 0, 0, 0.0985], ["Sb", "4e", 0, 0, 0.3035], ["S", "2b", 0, 0, 0.5]], "relaxed_in": "r²SCAN", "starting_structure": "a calculated one from the Alexandria database"}, "values": {"filled_shells": {"Sc 3d": {"electrons_per_atom": 1.8, "centre_eV": -2.62, "lower_mark_eV": -6.9, "upper_mark_eV": -0.7}, "Sb 5s": {"electrons_per_atom": 1.6, "centre_eV": -9.67, "lower_mark_eV": -10.4, "upper_mark_eV": -8.2}, "Sb 5p": {"electrons_per_atom": 4.0, "centre_eV": -2.79, "lower_mark_eV": -4.4, "upper_mark_eV": -1.5}, "S 3p": {"electrons_per_atom": 4.9, "centre_eV": -4.97, "lower_mark_eV": -5.7, "upper_mark_eV": -3.7}}, "states_at_the_fermi_level_per_eV_per_atom": 0.26, "mean_states_per_eV_per_atom_in_ranges_from_the_fermi_level": {"−1.5 to 0 eV": 0.23, "−0.3 to 0 eV": 0.24, "0 to 0.3 eV": 0.32, "0 to 1.5 eV": 0.87}, "shares_at_the_fermi_level_percent": {"Sc 3d": 80, "Sb 5p": 14, "S 3p": 1, "the rest": 5}, "states_at_the_fermi_level_per_eV_per_atom_of_its_element": {"Sc 3d": 0.42, "Sb 5s": 0.002, "Sb 5p": 0.091, "S 3p": 0.033}}, "ground_state": {"method": "r²SCAN", "program": "our DFT code", "energy_above_hull_meV_per_atom": 52, "magnetic_order": "none"}, "notes_on_the_results": {"notes": ["Within 1.5 eV of the Fermi level the density of states, per eV and atom and averaged over about 0.1 eV, is highest (1.73) at the upper end of that range. Within 1.5 eV of the Fermi level it is lowest (0.13) at −0.55 eV."]}, "run_times": {"this_property": ["Our DFT code, r²SCAN single point with density of states (10 atoms, 9×9×9 k-mesh, 16×16×16 k-mesh for the density of states): 39 s on 16 vCPUs (AMD EPYC)."]}}